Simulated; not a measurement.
{"formula": "Ba2MgWO6", "space_group": "Fm-3m", "property": "the gap in a hybrid whose share of exact exchange follows the crystal's screening", "method": {"name": "a dielectric-dependent hybrid, starting from the crystal as relaxed in r²SCAN", "program": "dft", "run_in": "DD-r²SCANH with spin–orbit coupling", "in_general": "DD-r²SCANH is r²SCAN with a share 1/ε∞ of exact exchange at every range. Elements beyond Ni bring spin–orbit coupling, except beside some lanthanides. Zero-point motion, narrowing wide gaps by up to 1 eV, is omitted. Allowing for both, over 39 solids (Riemelmoser et al., 2026, Nat. Commun. 17, 8323) its mean error was 0.1 eV for gaps under 4.5 eV and 0.4 above. HSE06 rivals it only below 2 eV. The DFT code gives the permittivity and the levels, and our own scripts find the band edges among them.", "caveats": ["This hybrid has no fitted number, but its authors chose r²SCAN as its base by agreement with measured band gaps, and this crystal may have been among those compared."]}, "notes": ["The DFT code calculated the crystal as relaxed in r²SCAN, with no atom moved, in the dielectric-dependent hybrid DD-r²SCANH, which here is r²SCAN with 23.7% exact exchange at every range.", "That share is the inverse of the electronic permittivity, which by perturbation theory in r²SCAN is 4.22."], "values": {"band_gap_by_DD-r²SCANH_in_eV": 5.24, "excess_of_the_least_direct_gap_over_the_band_gap_by_DD-r²SCANH_in_eV": 0.06, "electronic_permittivity_by_r²SCAN": 4.22}, "structure": {"cell": {"a": 8.113}, "sites": [["Ba", "8c", 0.25, 0.25, 0.25], ["Mg", "4a", 0, 0, 0], ["W", "4b", 0.5, 0.5, 0.5], ["O", "24e", 0.262, 0, 0]], "relaxed_in": "r²SCAN", "starting_structure": "a measured one from the Crystallography Open Database"}, "notes_on_the_results": {"notes": ["Band gap in DD-r²SCANH, with spin–orbit coupling: 5.24 eV, indirect, from Γ to X. The least direct gap is 5.29 eV, at X. Without the coupling the band gap is 5.26 eV."]}, "run_times": {"this_calculation": ["r²SCAN DFPT permittivity and Born charges with their ground state (10 atoms, 4×4×4 k-mesh, 4×4×4 k-mesh for the field's response in a reduced basis): 62 s on 4 vCPUs (AMD EPYC).", "r²SCAN-based global hybrid single point (10 atoms, 4×4×4 k-mesh): 10 s on 16 vCPUs (AMD EPYC).", "r²SCAN+SOC single point with band energies (10 atoms, 4×4×4 k-mesh, with a search for the band edges over many further k-points): 17 s on 16 vCPUs (AMD EPYC).", "r²SCAN-based global hybrid+SOC single point (10 atoms, 4×4×4 k-mesh): 39 s on 16 vCPUs (AMD EPYC).", "Together these used 22 vCPU-minutes."]}}